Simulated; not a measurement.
{"formula": "Zr3Co2CuAl3", "space_group": "P-62m", "property": "magnetic ground state among collinear orders", "method": {"name": "r²SCAN", "program": "our DFT code", "known_error": "On metals of V to Ni other than oxides and halides in our tests, it told rightly whether a magnet has a net moment or is an antiferromagnet in 82 of 96, made strong magnets' net moments 14% too large on average, and gave moments to 13 of 22 that have no magnetic order. Its competing phases and elements may have used any of our builds. Put on one zero, their energies agreed within 0.13 meV per atom in nine of ten, but about one magnetic run in fifty ended in another state."}, "notes": ["The moments are spins alone, and a site's is that within a sphere whose radius is about 0.4 of its atom's shortest bond.", "Plain r²SCAN's moments in the antiferromagnetic metals that we tested were about right where the measured ones are large, but 1 to 2 μB too high where those are about 2 μB or less. Plain r²SCAN also gives moments, small or large, to many metals that have no magnetic order."], "caution": "Some of these results are doubtful; see the notes after them.", "structure": {"cell": {"a": 7.062, "c": 3.348}, "sites": [["Zr", "3f", 0.4072, 0, 0], ["Co", "2d", "1/3", "2/3", 0.5], ["Cu", "1a", 0, 0, 0], ["Al", "3g", 0.7426, 0, 0.5]], "relaxed_in": "r²SCAN", "starting_structure": "a calculated one from the Open Quantum Materials Database"}, "values": {"magnetic_order": "antiferromagnetic", "kind_of_order_is_decided_in_this_method": true, "net_moment_μB_per_formula_unit": 0.0, "site_moments_μB": {"Co": [1.22, -1.22]}, "list_of_orders": [{"order": "the ground state's order (spins opposed in none of the Co–Co pairs at 3.36 Å and all at 4.06 Å)", "energy_meV_per_magnetic_atom": -69}, {"order": "spins opposed in none of the Co–Co pairs at 3.36 Å and 2/3 at 4.06 Å", "energy_meV_per_magnetic_atom": -40}, {"order": "spins opposed in none of the Co–Co pairs at 3.36 Å and 1/3 at 4.06 Å (0.9 μB on Co)", "energy_meV_per_magnetic_atom": -18.4}, {"order": "spins opposed in half of the Co–Co pairs at 3.36 Å and all at 4.06 Å", "energy_meV_per_magnetic_atom": -7.7}, {"order": "parallel spins (0.7 μB on Co)", "energy_meV_per_magnetic_atom": 0}, {"order": "spins opposed in all of the Co–Co pairs at 3.36 Å and 2/3 at 4.06 Å (0.6 μB on Co)", "energy_meV_per_magnetic_atom": 42}]}, "ground_state": {"method": "r²SCAN", "program": "our DFT code", "energy_above_hull_meV_per_atom": 0}, "repeats": [{"of": "relaxation and ground state", "report": ["VASP relaxed Zr₃Co₂CuAl₃ again in r²SCAN, from our DFT code's structure but with its own starting spins, with VASP's own PAW files and energies of the elements. Our DFT code's values are in brackets.", "It has space group P-62m, with a = 7.047 Å (7.062 Å), c = 3.357 Å (3.348 Å), and no atom shifted by more than 0.008 Å within the cell.", "Formation energy: −0.521 eV per atom (−0.521).", "Volume: 16.04 Å³ per atom (16.07).", "Gap: 0.00 eV (0.00).", "Net moment: 0.00 μB per formula unit (0.00).", "Largest site moment: 1.20 μB (1.22).", "Magnetism: antiferromagnetic, with no net moment. Spins are parallel out to 3.36 Å, and opposed in all of the Co–Co pairs at 4.07 Å and in all at 5.27 Å. The spins form alternating (100) layers, 2.0 to 4.1 Å apart. The moments within atomic spheres, whose radii are about 0.4 of each atom's shortest bond and so grow with it, are Co ±1.20 μB.", "This is the lowest state found from 11 collinear starts. On the structure relaxed from parallel spins, rougher runs with fewer k-points give the states these energies in meV per Co, by the share of Co–Co pairs that are opposed: this order (none at 3.36 Å and all at 4.06 Å), −76; none at 3.36 Å and 2/3 at 4.06 Å, −43; none at 3.36 Å and 1/3 at 4.06 Å (0.9 μB on Co), −23; half at 3.36 Å and all at 4.06 Å, −10.2; parallel (0.8 μB on Co), 0; all at 3.36 Å and 2/3 at 4.06 Å (0.7 μB on Co), +43. With each relaxed and with the full k-points, this state lies 73 meV per Co below parallel spins. The list leaves out further states, from +22 up."], "run_times": {"this_calculation": ["VASP, r²SCAN single point, 10 runs (light settings): from 3.8 min (9 atoms, 275 k-points) to 4.2 h (18 atoms, 150 k-points, spin-polarised) on 4 vCPUs (AMD EPYC), summing to 6.0 h.", "VASP, r²SCAN single point, 8 runs (spin-polarised): from 4.5 min (9 atoms, 432 k-points) to 72 min (36 atoms, 75 k-points, light settings) on 16 vCPUs, summing to 3.3 h.", "The learned potential PET-OMat, finite-difference Hessian to precondition DFT's relaxation, 5 runs (9 atoms): 8 to 11 s each on 4 vCPUs (AMD EPYC), summing to 48 s.", "VASP, r²SCAN relaxation, 5 runs (9 atoms, spin-polarised): from 8.7 min (225 k-points, 3 steps) to 12 min (432 k-points, 3 steps) on 16 vCPUs, summing to 50 min.", "VASP, r²SCAN single point with band energies (9 atoms, 432 k-points, bands at 120 k-points, spin-polarised): 9.2 min on 16 vCPUs (Intel Xeon).", "Together these used 92 vCPU-hours."]}}], "notes_on_the_results": {"notes": ["By their coarse meshes of k-points, the list's energies can be several meV off.", "Spins are parallel out to 3.35 Å, and opposed in all of the Co–Co pairs at 4.08 Å and in all at 5.28 Å. The spins form alternating (100) layers, 2.0 to 4.1 Å apart.", "This is the lowest state found from 11 collinear starts. The list's distances and energies, per Co, are from rougher runs with fewer k-points, on the structure relaxed from parallel spins. With the two compared states relaxed and with the full k-points, this state lies 75 meV per Co below parallel spins. The list leaves out further states, from +22 up."]}}